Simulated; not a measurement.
{"formula": "Pb2TcF8", "space_group": "C2/m", "property": "magnetic ordering temperature, exchange couplings and magnons", "method": {"name": "r²SCAN fit to collinear orders' energies, with a classical Monte Carlo", "program": "The DFT code and UppASD 6.0.2", "known_error": "On insulators in our tests, it came within a quarter of the measured ordering temperature for 8 of 17, and was mostly too high."}, "notes": ["The couplings are from the energies of collinear orders, with the relaxed crystal held. 10 runs were made, in cells of up to 22 atoms. The k-meshes have 30 to 36 points.", "They are fitted to E = −Σ J e·e over pairs of unit vectors, so a positive J favours parallel spins. There are 5 couplings, out to 9.0 Å, which take in those of longer bonds. The fit has no separate term for one bond within that reach, at 8.99 Å, so its coupling is either missing or taken in by others. They have as many terms as there are energies, so nothing tests the fit.", "The magnons are from linear spin-wave theory without anisotropy.", "The Curie–Weiss temperature is much rougher than an ordering temperature, and can have the wrong sign where couplings compete.", "A coupling's neighbours are the number of such pairs that an atom of its first site has, on average.", "With the same couplings, quantum spins S would have mean-field and Curie–Weiss temperatures (S + 1)/S times as large as these classical ones.", "The values leave out spin–orbit coupling.", "The remaining notes are on the crystal's structure and ground state.", "r²SCAN can choose the wrong magnetic order, or give one to a crystal that really has none."], "caution": "The crystal's structure or ground state is in some doubt; see the notes after the results.", "structure": {"cell": {"a": 10.436, "b": 7.655, "c": 4.773, "beta": 108.97}, "sites": [["Pb", "4i", 0.3429, 0, 0.6547], ["Tc", "2a", 0, 0, 0], ["F", "4i", 0.12, 0, 0.7686], ["F", "4i", 0.4182, 0, 0.1849], ["F", "8j", 0.1171, 0.1793, 0.2474]], "relaxed_in": "r²SCAN", "starting_structure": "a calculated one from the Alexandria database"}, "values": {"neel_temperature_K": null, "mean_field_temperature_K": 2.8, "curie_weiss_temperature_K": -5.1, "model_keeps_the_order": true, "magnon_bandwidth_meV": 0.69, "fastest_magnon_speed_km_per_s": 0.52, "slowest_magnon_speed_km_per_s": 0.04, "mean_spins_with_what_they_induce_μB": {"Tc": 3.0}, "chief_couplings": [{"pair": "Tc–Tc", "distance_Å": 4.77, "neighbours": 2, "spins": "opposed", "J_meV": -0.15}, {"pair": "Tc–Tc", "distance_Å": 6.47, "neighbours": 4, "spins": "parallel", "J_meV": -0.04}, {"pair": "Tc–Tc", "distance_Å": 6.96, "neighbours": 4, "spins": "opposed", "J_meV": -0.18}, {"pair": "Tc–Tc", "distance_Å": 7.66, "neighbours": 2, "spins": "parallel", "J_meV": -0.07}, {"pair": "Tc–Tc", "distance_Å": 9.02, "neighbours": 4, "spins": "opposed", "J_meV": 0.0}]}, "ground_state": {"method": "r²SCAN", "program": "dft", "energy_above_hull_meV_per_atom": 0, "magnetic_order": "antiferromagnetic"}, "notes_on_the_results": {"notes": ["All of one atom's couplings add up to: Tc +0.73 meV. In such a sum each counts as positive where it favours this order. In the model, parallel spins lie 1.0 meV per spin above this order, with the structure held.", "In the model this order is stable against every small turn, so no spiral, canting or other order lies lower.", "In a classical Monte Carlo (UppASD) it orders at 1.5 K, against 2.8 K in mean field. In one direction the order has next to no stiffness, so the Monte Carlo's figure depends much on the shape of the sample that was simulated, and isn't given as a value.", "The remaining notes are on the crystal's structure and ground state.", "Without a U, the gap in r²SCAN of a compound with moments on an open d shell can be several times too narrow."]}, "run_times": {"this_property": ["r²SCAN single point, 4 runs (22 atoms, 30 k-points, spin-polarised): 19 to 28 s each on 4 vCPUs (Intel Xeon), summing to 92 s.", "r²SCAN single point, 6 runs (22 atoms, spin-polarised): from 6 s (36 k-points) to 11 s (30 k-points) on 16 vCPUs, summing to 48 s.", "UppASD, classical Heisenberg Monte Carlo temperature scan with the model's ground state and spin waves (2 spins and 16 couplings per cell, supercells of some thousands of spins): 24 s on 16 vCPUs (Intel Xeon).", "Together these used 25 vCPU-minutes."]}}